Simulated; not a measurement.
{"formula": "MgSe", "space_group": "P6_3mc", "property": "Seebeck coefficient against doping and temperature", "of": {"carriers": "holes"}, "method": {"name": "Boltzmann equation at a constant relaxation time, on HSE06's bands with spin–orbit coupling, as our own script fitted them to its levels and r²SCAN's", "program": "The DFT code and BoltzTraP2 26.3.1", "known_error": "In our only tests with gaps over 1 eV in r²SCAN, on three oxides and TiCoSb, whose gaps reach 2.2 eV, it fell short of all 14 measured coefficients, typically by a third."}, "notes": ["BoltzTraP2 interpolated the bands from 74 k-points that symmetry leaves distinct, and misses further points near the edges by about 1 meV.", "Each mass is that of one parabolic band with as many holes and the same conductivity or Seebeck coefficient.", "The values without an axis are for grains of all orientations side by side.", "While one sign of carrier conducts, the coefficient depends on how the relaxation time changes with energy, and not on its length. The second set of values has scattering in proportion to the density of states, which in doped crystals missed measurements by more, nearly always falling short, and sometimes had the wrong sign.", "Doping only moves the Fermi level in the static crystal's bands, which is crude at 10²¹ per cm³. Phonon drag and polarons are left out, and whether the crystal can be so doped or so heated isn't calculated.", "The remaining notes are on the crystal's structure and ground state.", "A real form can lie above another if it is made at high pressure or temperature. DFT can also misrank two forms, as r²SCAN puts rutile above anatase, and hcp Co above bcc.", "The gap in r²SCAN+rVV10 is typically 20 to 30% too narrow, by our tests."], "caution": "Some of these results are doubtful; see the notes after them.", "structure": {"cell": {"a": 4.208, "c": 6.791}, "sites": [["Mg", "2b", "1/3", "2/3", 0], ["Se", "2b", "1/3", "2/3", 0.3787]], "relaxed_in": "r²SCAN+rVV10", "starting_structure": "a calculated one from the Materials Project"}, "values": {"net_doping_per_cm3": [1e+18, 1e+19, 1e+20, 1e+21], "seebeck_coefficient_microvolt_per_K": {"300 K": [551, 356, 184, 61], "600 K": [668, 470, 278, 118], "900 K": [735, 537, 342, 169]}, "seebeck_coefficient_with_scattering_by_density_of_states_microvolt_per_K": {"300 K": [455, 263, 112, 31], "600 K": [584, 387, 203, 64], "900 K": [651, 454, 261, 96]}, "seebeck_coefficient_by_axis_microvolt_per_K": {"a": {"300 K": [587, 391, 208, 64], "600 K": [687, 489, 294, 122], "900 K": [747, 549, 353, 174]}, "c": {"300 K": [525, 330, 162, 58], "600 K": [647, 450, 261, 112], "900 K": [719, 522, 328, 160]}}, "conductivity_over_relaxation_time_1e18_per_ohm_m_s": {"300 K": [0.021, 0.21, 1.9, 16], "600 K": [0.018, 0.18, 1.8, 16], "900 K": [0.016, 0.16, 1.6, 15]}, "conductivity_over_relaxation_time_by_axis_1e18_per_ohm_m_s": {"a": {"300 K": [0.013, 0.13, 1.4, 15], "600 K": [0.014, 0.14, 1.4, 14], "900 K": [0.014, 0.14, 1.4, 13]}, "c": {"300 K": [0.037, 0.36, 3.0, 20], "600 K": [0.026, 0.26, 2.4, 19], "900 K": [0.022, 0.21, 2.1, 18]}}, "fermi_level_below_the_valence_band_top_eV": {"300 K": [-0.1, -0.04, 0.04, 0.18], "600 K": [-0.26, -0.14, -0.02, 0.17], "900 K": [-0.45, -0.27, -0.09, 0.14]}, "conductivity_mass_in_electron_masses": {"300 K": [1.3, 1.4, 1.5, 1.7], "600 K": [1.6, 1.6, 1.6, 1.8], "900 K": [1.7, 1.7, 1.7, 1.9]}, "seebeck_mass_in_electron_masses": {"300 K": [1.6, 1.6, 1.8, 2.1], "600 K": [1.9, 1.9, 2.0, 2.2], "900 K": [2.2, 2.2, 2.2, 2.4]}, "highest_power_factor_over_relaxation_time_1e10_W_per_m_K2_s": {"300 K": 7.5, "600 K": 22, "900 K": 42}, "doping_at_that_power_factor_per_cm3": {"300 K": 3e+20, "600 K": 1e+21, "900 K": 1e+21}, "seebeck_coefficient_at_that_power_factor_microvolt_per_K": {"300 K": 120, "600 K": 118, "900 K": 169}, "gap_of_these_bands_eV": 3.57}, "ground_state": {"method": "r²SCAN+rVV10", "program": "dft", "energy_above_hull_meV_per_atom": 19, "magnetic_order": "none"}, "notes_on_the_results": {"notes": ["The bands are r²SCAN's, corrected by a fit to HSE06's own levels at 56 k-points. Near the edges the fit misses a point that is left out of it by about 1 meV, on average.", "The bands have a gap of 3.57 eV, against a gap of 3.30 eV in r²SCAN with spin–orbit coupling.", "Within 0.3 eV of their top, the valence bands have maxima at Γ (one valley) and at Γ (one valley, 0.05 eV lower).", "The highest power factor is sought among the dopings of 10¹⁷ to 10²¹ per cm³ that give the coefficient the carriers' own sign, and leave the Fermi level within 0.5 eV of the gap. At 600 and 900 K it is still rising at one of those limits.", "The remaining notes are on the crystal's structure and ground state.", "The crystal lies 19 meV per atom above another structure of this formula, a measured one (COD 9008673) in space group Fm-3m."]}, "run_times": {"this_property": ["r²SCAN single point, 2 runs (4 atoms): 3 s (144 k-points) and 4 s (486 k-points) on 4 vCPUs (AMD EPYC).", "r²SCAN single point with band energies, 2 runs (4 atoms, 144 k-points): 2 s (bands at 3 k-points) and 5 s (bands at 64 k-points) on 4 vCPUs (AMD EPYC).", "r²SCAN+SOC single point with band energies, 4 runs (4 atoms, 144 k-points): from 10 s (bands at 13 k-points) to 19 s (bands at 48 k-points) on 4 vCPUs (AMD EPYC), summing to 56 s.", "Gaussian-process model of a hybrid's correction to the bands, 3 runs: 1 to 2 s each on 4 vCPUs (AMD EPYC), summing to 4 s.", "HSE06+SOC single point with band energies, 2 runs (4 atoms, 75 k-points, light settings): 2.6 min (bands at 20 k-points) and 3.2 min (bands at 26 k-points) on 16 vCPUs (AMD EPYC).", "BoltzTraP2, band interpolation and Boltzmann transport (4 atoms, 12 bands, 74 irreducible k-points): 8 s on 4 vCPUs (AMD EPYC).", "BoltzTraP2, band interpolation and search for valleys (4 atoms, 12 bands, 74 irreducible k-points): 4 s on 4 vCPUs (AMD EPYC).", "Together these used 99 vCPU-minutes."]}}